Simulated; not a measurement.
{"film": "hydrogenated amorphous silicon, with 10% H", "guest": "W", "charge": "+1", "method": "Plane-wave PAW DFT in our DFT code, at Γ, in fixed periodic cells with one added atom of the guest. Many starts were proposed by a learned potential, and r²SCAN found every structure here, with a cutoff of 330 eV, coarse grids and a held total spin. Energies are single points at those structures, with a free spin and the program's search for lower electronic states, in r²SCAN, r²SCAN+rVV10 and PBEsol at 570 eV, and in HSE06 and DD-PBE0 at 510 eV. (The cutoffs are smooth, and the program's warnings quote their upper ends, 10% higher.) Another method may prefer another site, spin or path than r²SCAN's. DD-PBE0 is PBE0 with 1/ε∞ of exact exchange, here 0.09. A full shell with a wide gap was tested for a magnetic state only in r²SCAN. There is no spin–orbit coupling, and no thermal or zero-point term. A cell's highest filled and lowest empty Kohn–Sham levels are given where they lie at the guest, shifted for its images, which can put them outside the gap.", "cells": "The film is modelled by 6 periodic cells, with no surface, which were chosen from 20 for a low energy, a wide gap and few dangling bonds. First learned NEP potentials quenched them from the melt at a median rate of about 20 K/ps and a chosen density, with springs against gas molecules, and the learned PET-MAD-S 1.6 annealed those. r²SCAN, in an earlier build of our DFT code, then aged each by keeping whichever of over 100 local disturbances lowered it, and r²SCAN+rVV10 relaxed it to zero stress. This record uses 3 of them.", "check_against_measurements": "This has only loose comparisons, with trap-limited diffusion in amorphous silicon without hydrogen. r²SCAN's barriers of Cu⁺, Ag⁺ and Li⁺ are 9%, 27% and 41% under those, and neutral Au's is 29% over. In the method's main check, which it missed, singly charged ions' barriers in SiO₂ and As₂Se₃ were about a quarter too low.", "known_errors": "Cells' barriers scatter by a median 21% of their mean. A missed chain leaves a barrier too high, and a missed site too low. Searched twice as hard from another seed, 11 barriers under 2.8 eV moved by a mean of 7% (37% at worst). Higher ones are usually too high: 11 moved by a mean of 12% (39% at worst), mostly downwards. The RPA, at r²SCAN's structures, differed from 113 full shells' barriers by a mean of 4%, and VASP's r²SCAN from 14 barriers by 1%. In cells four times as large, 9 barriers at charge +1 moved by a mean of 1.4%, and 3 other saddles weren't found again. Real films have rarer and deeper traps, and other defects, than a few small cells do.", "film_alone": {"atoms_in_a_cell": {"H": 12, "Si": 108}, "density_g_per_cm3": 2.16, "r²SCAN_permittivity_at_Γ_as_a_median_of_three_cells": {"static": 11.52, "optical": 11.04}, "gap_at_Γ_eV": {"r²SCAN": 1.27, "r²SCAN+rVV10": 1.26, "PBEsol": 1.04, "HSE06": 1.65, "DD-PBE0": 1.51}}, "definitions": "A cell's barrier is the highest top on the lowest chain of hops found that takes the guest from its lowest site to a site at least 10 Å away, and counts from the lowest site. The search, in r²SCAN, pulled the guest from the low sites in many directions, ran elastic bands between some of them, converged the saddles that mattered, and relaxed to both sides of each. The other methods were run only at the first site and r²SCAN's one or two highest tops, so they can miss their own highest. It's that atom's own barrier, with no field and no other defect. The charge is the whole cell's, and the barrier has no correction for its images. The film's strain energy is that of its atoms as they stand, with the guest taken away, over the untouched film. Its lasting change compares the last site with the first, each emptied and relaxed. Two of the film's atoms count as bonded up to 0.33 Å over their covalent radii's sum, unless both are Si, Ge, B or P and they share two or more N, O or C neighbours. A bond is listed as broken or made only if their distance also changes by over 0.5 Å, and a metal's contacts with metals, Si or Ge aren't listed.", "methods_spread_percent_of_r²SCAN's": 7, "methods_agree_on_the_cells'_order": true, "by_cell": {"cell 1": {"search": "5 paths that a learned potential proposed, 145 pulls (41 of them drawing together atoms of the film that had lost a bond) and 25 bands met 108 sites and 1 converged saddles, in 13,876 force calls, of which the last 5,193 gained little or nothing.", "r²SCAN": {"lowest_site": {"film's_bonds_changed": {"broken": {"Si–Si": 2}}, "neighbours_Å": "Si 2.40, Si 2.56, Si 2.56, Si 2.58, Si 2.60, Si 2.77, Si 2.87, Si 2.98, Si 2.99", "cell's_moment_μB": 1.0, "guest's_Hirshfeld_moment_μB": 0.32, "film's_strain_energy_eV": 1.96, "atoms_within_3.6_Å_of_the_guest_xyz": "Si 1.96 -1.15 -0.77; Si -2.40 -0.83 0.33; Si -0.09 -1.34 2.18; Si 0.82 2.17 -1.13; Si 0.00 1.21 2.31; Si -1.60 -1.43 -1.74; Si -0.70 0.48 -2.74; Si -0.44 2.86 0.72; Si 0.17 -2.79 -1.08"}, "highest_top": {"distance_from_the_lowest_site_Å": 5.9, "film's_bonds_changed_since_then": {"broken": {"Si–Si": 1}, "made": {"Si–Si": 2}}, "neighbours_Å": "Si 2.48, Si 2.49, Si 2.51, Si 2.59, Si 2.62, Si 2.63, Si 2.72, Si 2.85, Si 2.88", "cell's_moment_μB": 1.0, "guest's_Hirshfeld_moment_μB": 0.32, "film's_strain_energy_eV": 3.81, "atoms_within_3.6_Å_of_the_guest_xyz": "Si 2.13 0.74 1.03; Si -2.09 1.15 0.73; Si 0.91 -2.18 -0.86; Si -1.56 -1.55 -1.36; Si 1.87 1.45 -1.12; Si -1.96 -1.48 0.95; Si -0.16 0.99 -2.53; Si 0.38 0.99 2.64; Si -1.10 2.46 -1.02; Si 2.79 -1.52 1.15"}, "hops": [{"top_eV": 1.79, "top_is": "the highest point of a pull or a band, as no saddle converged", "neighbours_at_the_top_Å": "Si 2.44, Si 2.45, Si 2.51, Si 2.60, Si 2.61, Si 2.69, Si 2.77, Si 3.16", "next_site_eV": 1.01, "neighbours_there_Å": "Si 2.44, Si 2.44, Si 2.52, Si 2.61, Si 2.63, Si 2.64, Si 2.67, Si 2.71", "guest_moves_Å": 3.3, "film's_largest_move_Å": 1.1, "lesser_sites_passed": 1}, {"top_eV": 2.35, "top_is": "the highest point of a pull or a band, as no saddle converged", "neighbours_at_the_top_Å": "Si 2.33, Si 2.37, Si 2.42, Si 2.55, Si 2.57, Si 2.62, Si 2.68, Si 2.86", "next_site_eV": 0.88, "neighbours_there_Å": "Si 2.37, Si 2.44, Si 2.44, Si 2.46, Si 2.49, Si 2.57, Si 2.67, Si 2.72, Si 2.83", "guest_moves_Å": 3.8, "film's_largest_move_Å": 0.6, "lesser_sites_passed": 3}, {"top_eV": 2.52, "neighbours_at_the_top_Å": "Si 2.48, Si 2.49, Si 2.51, Si 2.59, Si 2.62, Si 2.63, Si 2.72, Si 2.85, Si 2.88", "next_site_eV": 0.75, "neighbours_there_Å": "Si 2.41, Si 2.46, Si 2.46, Si 2.48, Si 2.65, Si 2.65, Si 2.66, Si 2.68", "guest_moves_Å": 1.8, "film's_largest_move_Å": 1.6}, {"top_eV": 2.28, "top_is": "the highest point of a pull or a band, as no saddle converged", "neighbours_at_the_top_Å": "Si 2.40, Si 2.43, Si 2.53, Si 2.62, Si 2.76, Si 2.86, Si 3.06", "next_site_eV": 0.5, "neighbours_there_Å": "Si 2.39, Si 2.45, Si 2.51, Si 2.52, Si 2.65, Si 2.67, Si 2.72, Si 2.81, Si 2.87", "guest_moves_Å": 1.9, "film's_largest_move_Å": 1.6, "lesser_sites_passed": 5}, {"top_eV": 2.25, "top_is": "the highest point of a pull or a band, as no saddle converged", "neighbours_at_the_top_Å": "Si 2.34, Si 2.50, Si 2.52, Si 2.52, Si 2.55, Si 2.59", "next_site_eV": 1.19, "neighbours_there_Å": "Si 2.39, Si 2.40, Si 2.50, Si 2.52, Si 2.52, Si 2.54, Si 2.65", "guest_moves_Å": 1.6, "film's_largest_move_Å": 1.3, "lesser_sites_passed": 1}, {"top_eV": 2.18, "top_is": "the highest point of a pull or a band, as no saddle converged", "neighbours_at_the_top_Å": "Si 2.35, Si 2.46, Si 2.46, Si 2.52, Si 2.59, Si 2.75, Si 2.94", "next_site_eV": 1.86, "neighbours_there_Å": "Si 2.35, Si 2.42, Si 2.56, Si 2.60, Si 2.69, Si 2.70, Si 2.70, Si 3.31", "guest_moves_Å": 1.7, "film's_largest_move_Å": 1.8}], "film's_bonds_changed_at_the_end": {"broken": {"Si–Si": 1}, "made": {"Si–Si": 3}}, "lasting_change_in_the_film_eV": 1.25}}, "cell 2": {"search": "4 paths that a learned potential proposed, 339 pulls (116 of them drawing together atoms of the film that had lost a bond) and 28 bands met 199 sites and 1 converged saddles, in 26,282 force calls, of which the last 4,897 gained little or nothing.", "r²SCAN": {"lowest_site": {"film's_bonds_changed": {"broken": {"Si–Si": 11}, "made": {"Si–H": 1, "Si–Si": 7}}, "neighbours_Å": "Si 2.48, Si 2.52, Si 2.52, Si 2.59, Si 2.61, Si 2.61, Si 2.61, Si 2.69, Si 2.89", "cell's_moment_μB": 1.0, "guest's_Hirshfeld_moment_μB": 0.3, "film's_strain_energy_eV": 3.4, "atoms_within_3.6_Å_of_the_guest_xyz": "Si 0.50 -1.47 -1.94; Si -0.63 -2.31 0.77; Si -1.83 0.56 1.64; Si 1.12 -1.18 2.01; Si 2.51 -0.71 -0.10; Si 0.91 2.14 -1.18; Si -1.78 -0.46 -1.86; Si 0.59 2.18 1.47; Si -2.51 1.34 -0.53; Si 2.08 0.89 2.69"}, "highest_top": {"distance_from_the_lowest_site_Å": 3.5, "film's_bonds_changed_since_then": {"broken": {"Si–H": 1, "Si–Si": 6}, "made": {"Si–Si": 7}}, "neighbours_Å": "Si 2.33, Si 2.53, Si 2.58, Si 2.60, Si 2.65, Si 2.72, Si 2.92, Si 3.02", "cell's_moment_μB": 1.0, "guest's_Hirshfeld_moment_μB": 0.49, "lowest_empty_level": {"over_the_film's_valence_edge_eV": 0.44, "share_on_the_guest": 0.24}, "film's_strain_energy_eV": 2.65, "atoms_within_3.6_Å_of_the_guest_xyz": "Si 1.43 1.35 1.25; Si -1.76 -0.70 1.67; Si 2.37 0.42 -0.92; Si 0.83 -1.12 -2.19; Si 0.00 2.50 -0.90; Si 1.58 -1.78 1.33; Si -1.54 -0.46 -2.43; Si -2.16 1.57 -1.42; Si -2.84 1.21 0.82; Si -2.00 -2.85 0.70"}, "hops": [{"top_eV": 2.69, "top_is": "the highest point of a pull or a band, as no saddle converged", "neighbours_at_the_top_Å": "Si 2.33, Si 2.53, Si 2.58, Si 2.60, Si 2.65, Si 2.72, Si 2.92, Si 3.02", "next_site_eV": 0.74, "neighbours_there_Å": "Si 2.39, Si 2.44, Si 2.47, Si 2.48, Si 2.49, Si 2.56, Si 2.80, Si 2.82", "guest_moves_Å": 5.3, "film's_largest_move_Å": 3.1, "lesser_sites_passed": 4}, {"top_eV": 1.98, "top_is": "the highest point of a pull or a band, as no saddle converged", "neighbours_at_the_top_Å": "Si 2.35, Si 2.43, Si 2.50, Si 2.59, Si 2.62, Si 2.83", "next_site_eV": 1.09, "neighbours_there_Å": "Si 2.38, Si 2.43, Si 2.51, Si 2.53, Si 2.61, Si 2.64", "guest_moves_Å": 1.8, "film's_largest_move_Å": 0.7, "lesser_sites_passed": 1}, {"top_eV": 2.08, "top_is": "the highest point of a pull or a band, as no saddle converged", "neighbours_at_the_top_Å": "Si 2.35, Si 2.44, Si 2.47, Si 2.53, Si 2.55, Si 2.70", "next_site_eV": 0.97, "neighbours_there_Å": "Si 2.38, Si 2.38, Si 2.50, Si 2.54, Si 2.55, Si 2.65", "guest_moves_Å": 0.3, "film's_largest_move_Å": 1.3}, {"top_eV": 2.13, "top_is": "the highest point of a pull or a band, as no saddle converged", "neighbours_at_the_top_Å": "Si 2.30, Si 2.49, Si 2.55, Si 2.59, Si 2.68, Si 2.73, Si 2.84, Si 3.21", "next_site_eV": 1.41, "neighbours_there_Å": "Si 2.35, Si 2.47, Si 2.52, Si 2.60, Si 2.74, Si 2.74, Si 2.90, Si 3.07, Si 3.15", "guest_moves_Å": 1.5, "film's_largest_move_Å": 1.9, "lesser_sites_passed": 1}, {"top_eV": 2.19, "top_is": "the highest point of a pull or a band, as no saddle converged", "neighbours_at_the_top_Å": "Si 2.32, Si 2.46, Si 2.52, Si 2.54, Si 2.60, Si 2.76, Si 2.80, Si 2.88, Si 3.02", "next_site_eV": 1.45, "neighbours_there_Å": "Si 2.40, Si 2.41, Si 2.44, Si 2.58, Si 2.64, Si 2.65, Si 2.66, Si 2.71", "guest_moves_Å": 1.4, "film's_largest_move_Å": 1.3}, {"top_eV": 2.45, "top_is": "the highest point of a pull or a band, as no saddle converged", "neighbours_at_the_top_Å": "Si 2.38, Si 2.48, Si 2.51, Si 2.55, Si 2.56, Si 2.71, Si 2.83, Si 3.16", "next_site_eV": 1.61, "neighbours_there_Å": "Si 2.38, Si 2.49, Si 2.51, Si 2.59, Si 2.66, Si 2.69, Si 2.73, Si 2.73", "guest_moves_Å": 1.6, "film's_largest_move_Å": 0.7}], "film's_bonds_changed_at_the_end": {"broken": {"Si–H": 1, "Si–Si": 6}, "made": {"Si–Si": 9}}, "lasting_change_in_the_film_eV": -1.93}}, "cell 3": {"search": "11 paths that a learned potential proposed, 640 pulls (259 of them drawing together atoms of the film that had lost a bond) and 27 bands met 522 sites and 2 converged saddles, in 63,928 force calls, of which the last 1,915 gained little or nothing. It had gone on from a lower site that was found after it first ended.", "r²SCAN": {"lowest_site": {"film's_bonds_changed": {"broken": {"Si–H": 6, "Si–Si": 15}, "made": {"Si–H": 5, "Si–Si": 13}}, "neighbours_Å": "H 1.71, H 1.72, H 1.96, Si 2.47, Si 2.49, Si 2.57, Si 2.66", "cell's_moment_μB": 1.0, "film's_strain_energy_eV": 3.38, "atoms_within_3.6_Å_of_the_guest_xyz": "H 1.33 0.97 0.48; H -0.43 1.67 0.08; H -1.57 0.18 -1.16; Si 1.37 -0.39 1.97; Si 0.86 1.30 -1.92; Si 0.25 -1.01 -2.26; Si -1.69 0.67 1.81; Si -0.67 -2.53 0.49; Si -2.82 0.50 -0.22; H 0.86 0.20 -3.21; H -0.05 2.22 -2.64"}, "highest_top": {"distance_from_the_lowest_site_Å": 5.5, "film's_bonds_changed_since_then": {"broken": {"Si–H": 2, "Si–Si": 5}, "made": {"Si–H": 3, "Si–Si": 5}}, "neighbours_Å": "Si 2.37, Si 2.47, Si 2.47, Si 2.55, Si 2.69, Si 2.73, Si 3.00", "cell's_moment_μB": 1.0, "guest's_Hirshfeld_moment_μB": 0.58, "lowest_empty_level": {"over_the_film's_valence_edge_eV": 0.58, "share_on_the_guest": 0.24}, "film's_strain_energy_eV": 3.09, "atoms_within_3.6_Å_of_the_guest_xyz": "Si 1.35 -0.47 -1.89; Si -2.45 0.22 -0.15; Si 1.90 1.09 1.14; Si 1.11 -2.29 0.23; Si 0.39 1.75 -2.00; Si -1.56 -0.66 2.14; Si 0.29 0.70 2.91; Si -0.62 -1.56 -2.91; H 0.92 -3.22 -0.93"}, "hops": [{"top_eV": 2.41, "top_is": "the highest point of a pull or a band, as no saddle converged", "neighbours_at_the_top_Å": "H 1.71, H 1.73, H 2.03, Si 2.37, Si 2.47, Si 2.64, Si 3.00", "next_site_eV": 0.42, "neighbours_there_Å": "H 1.74, H 1.76, Si 2.49, Si 2.52, Si 2.65, Si 2.68", "guest_moves_Å": 1.9, "film's_largest_move_Å": 3.1, "lesser_sites_passed": 2}, {"top_eV": 3.15, "top_is": "the highest point of a pull or a band, as no saddle converged", "neighbours_at_the_top_Å": "H 1.70, H 1.78, Si 2.41, Si 2.96", "next_site_eV": 0.9, "neighbours_there_Å": "H 1.84, Si 2.37, Si 2.46, Si 2.52, Si 2.56, Si 2.56, Si 2.70", "guest_moves_Å": 0.2, "film's_largest_move_Å": 3.4, "lesser_sites_passed": 2}, {"top_eV": 3.34, "top_is": "the highest point of a pull or a band, as no saddle converged", "neighbours_at_the_top_Å": "Si 2.38, Si 2.38, Si 2.45, Si 2.48, Si 2.51, Si 2.54, Si 3.15", "next_site_eV": 1.51, "neighbours_there_Å": "Si 2.41, Si 2.47, Si 2.48, Si 2.58, Si 2.61, Si 2.70, Si 2.79, Si 2.84", "guest_moves_Å": 2.8, "film's_largest_move_Å": 3.2, "lesser_sites_passed": 4}, {"top_eV": 3.47, "neighbours_at_the_top_Å": "Si 2.37, Si 2.47, Si 2.47, Si 2.55, Si 2.69, Si 2.73, Si 3.00", "next_site_eV": 1.6, "neighbours_there_Å": "Si 2.40, Si 2.41, Si 2.47, Si 2.59, Si 2.60, Si 2.82", "guest_moves_Å": 3.6, "film's_largest_move_Å": 2.7, "lesser_sites_passed": 8}, {"top_eV": 3.08, "top_is": "the highest point of a pull or a band, as no saddle converged", "neighbours_at_the_top_Å": "Si 2.29, Si 2.42, Si 2.44, Si 2.52, Si 2.60, Si 2.86, Si 2.94", "next_site_eV": 1.26, "neighbours_there_Å": "H 1.70, Si 2.43, Si 2.48, Si 2.63, Si 2.64, Si 2.85, Si 3.03, Si 3.30", "guest_moves_Å": 1.2, "film's_largest_move_Å": 2.1, "lesser_sites_passed": 1}, {"top_eV": 3.19, "top_is": "the highest point of a pull or a band, as no saddle converged", "neighbours_at_the_top_Å": "H 1.69, Si 2.43, Si 2.44, Si 2.46, Si 2.62, Si 2.97", "next_site_eV": 2.24, "neighbours_there_Å": "H 1.74, H 1.87, Si 2.36, Si 2.59, Si 2.76, Si 3.08", "guest_moves_Å": 3.7, "film's_largest_move_Å": 1.5, "lesser_sites_passed": 2}], "film's_bonds_changed_at_the_end": {"broken": {"Si–H": 3, "Si–Si": 15}, "made": {"Si–H": 3, "Si–Si": 12}}, "lasting_change_in_the_film_eV": 0.76}}}, "doubts": ["Some of these results are doubtful; see the notes after them."], "notes_on_the_results": {"doubts": ["In cell 1 the guest leaves the film damaged, so a lower way probably exists, which may be a collective one.", "The highest top in cell 2 is the highest point of a pull or a band, as no saddle converged, so it's rough.", "At the lowest site in cell 3, in r²SCAN, r²SCAN+rVV10, PBEsol, HSE06 and DD-PBE0, a hole lies in the film, or in a new bond between its anions.", "At the lowest site in cell 3, the program questions the state or energy in HSE06 and DD-PBE0 (gap_may_close).", "In cell 3 the guest leaves the film damaged, so a lower way probably exists, which may be a collective one.", "The search in cell 3 was still finding lower chains or sites near its end."]}, "run_times": ["further relaxations at one charge, in r²SCAN at the searches' cutoff, in our DFT code, 3 runs (121 atoms): 286 to 341 s each on one H100.", "a stretch of the search for hops, in r²SCAN at the searches' cutoff, in our DFT code, 11 runs (121 atoms): 337 to 4,265 s each on one H100.", "searches for saddles and their ends with a learned potential, and not DFT, 8 runs (121 atoms): 527 to 683 s each on one shared H100.", "saddles from proposed paths, in r²SCAN at the searches' cutoff, in our DFT code, 4 runs (121 atoms): 676 to 1,435 s each on one H100.", "bands that could complete a lower chain, in r²SCAN at the searches' cutoff, in our DFT code, 4 runs (121 atoms): 81 to 172 s each on one H100.", "single points in r²SCAN, with the search for lower states, in our DFT code, 13 runs (120 to 121 atoms): 77 to 871 s each on 8 vCPUs (AMD EPYC 9755).", "single points in r²SCAN, then r²SCAN+rVV10, then PBEsol, with the search for lower states, in our DFT code, 8 runs (121 atoms): 245 to 625 s each on 8 vCPUs (AMD EPYC 9755).", "single points in HSE06, then DD-PBE0, with the search for lower states, in our DFT code, 8 runs (121 atoms): 23 to 48 s each on one H100.", "relaxations of the film with the guest taken out, in r²SCAN at the searches' cutoff, in our DFT code, 4 runs (120 atoms): 1,039 to 1,650 s each on 4 vCPUs (AMD EPYC 9755)."]}